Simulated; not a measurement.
{"material": "amorphous Si₉₃La₇ oxynitride with 63% N", "family": "silicate glasses and oxynitrides", "design": {"base": "Si", "second": "La", "second_percent": 7, "third": null, "third_percent": 0, "fourth": null, "fourth_percent": 0, "nitrogen": 63}, "nominal_atomic_percent": {"La": 2.81, "N": 37.74, "O": 22.17, "Si": 37.29}, "method": "One cell of this glass, which learned potentials quenched from the melt and DFT then relaxed. One cell's values scatter about the glass's. Springs kept the hot anions from pairing. So fast a quench leaves more disorder than a real glass has, and the composition may really crystallise or unmix. VASP then calculated the cells in r²SCAN+rVV10 at one k-point, without spin. A cell counts as relaxed if no force is over 0.15 eV/Å. A learned potential proposes how the ions follow a strain or a field, and directions in which it slides are pinned. That can leave one cell's modulus a fifth too high. The moduli are Voigt's averages, an upper bound. Neighbours are counted within 1.32 times the cation's usual distance to its three nearest anions, and their means are over the cations. The mean bond length averages each kind of bond's median. The formation energy is from the elements' crystals and molecules, whose runs had their own cutoff and k-meshes, with no correction. The electrons' responses are plain r²SCAN's. The spectrum is of independent electrons on a finer mesh, with the empty bands raised by HSE06's shift. Tauc's line is fitted where α is 30,000 to 200,000 per cm, and no gap is given where it ends well below the cells' lowest transitions. The index is at 633 nm, from ε∞ in a finite field, with that spectrum's dispersion.", "check_against_measurements": {"summary": "Against measurements on dense films and bulk glasses of oxides and oxynitrides, this method's mean error, and its root-mean-square error in a change, were: density 1% low and 5% (45 cases); Young's modulus 18% low and 21% (29 cases); index 1% high and 3% (34 cases); dielectric constant κ 3% low and 37% (76 cases); Tauc gap 13% low and 23% (31 cases, and 1 with no value). Over amorphous materials of all sorts, they were 1% high and 2% for 50 bond lengths, and 1% high and 13% for 53 coordination numbers. No formation energy or thermal conductivity was compared.", "properties": {"density": {"bar": "met", "least_change_taken_as_resolved": "12%"}, "Young's modulus": {"bar": "missed, with an error in a change of 21% (23% among films), against a bar of 11% and 64% for predicting no change", "least_change_taken_as_resolved": "26%"}, "refractive index": {"bar": "missed, with an error in a change of 4.1% among films, against a bar of 3.5% and 19% for predicting no change", "least_change_taken_as_resolved": "7%"}, "dielectric constant κ": {"bar": "missed, with an error in a change of 37% (45% among films), against a bar of 15% and 90% for predicting no change", "least_change_taken_as_resolved": "57%"}, "Tauc gap": {"bar": "missed, with an error in a change of 23%, against a bar of 9% and 39% for predicting no change", "least_change_taken_as_resolved": "26%"}, "mean bond length": {"bar": "missed, with an error in a change of 2.7% among films, against a bar of 2% and 22% for predicting no change", "least_change_taken_as_resolved": "4%"}, "mean coordination number": {"bar": "missed, with an error in a change of 13% (15% among films), against a bar of 10% and 69% for predicting no change", "least_change_taken_as_resolved": "17%"}}}, "atoms_in_the_cell": {"La": 3, "N": 39, "O": 22, "Si": 38}, "density_g_per_cm3": 3.226, "youngs_modulus_gpa": 174.909, "mean_coordination": 4.171, "mean_bond_length_angstrom": 1.797, "formation_energy_ev_per_atom": -1.693, "bulk_modulus_gpa": 114.343, "shear_modulus_gpa": 70.242, "failures": [], "structure_from_the_learned_potential": {"cubic_cell_side_angstrom": 10.717, "positions_angstrom": {"La": [[3.914, 10.473, 5.405], [1.375, 5.446, 7.28], [9.95, 9.488, 9.555]], "N": [[6.782, 5.634, 3.136], [8.128, 5.519, 5.432], [7.515, 0.433, 3.028], [7.42, 5.231, 8.12], [6.191, 2.837, 9.151], [9.074, 2.955, 8.171], [9.549, 6.131, 3.142], [5.513, 6.171, 10.236], [4.315, 6.997, 3.444], [2.493, 8.082, 5.198], [0.889, 0.326, 10.556], [5.498, 0.315, 8.214], [5.804, 8.65, 4.955], [10.438, 1.73, 5.354], [2.161, 0.243, 3.796], [4.171, 2.563, 7.05], [3.195, 1.771, 9.24], [5.18, 1.767, 2.504], [10.369, 0.468, 7.934], [6.579, 7.933, 1.901], [1.133, 8.74, 7.55], [0.084, 4.765, 9.559], [7.948, 4.351, 10.448], [1.117, 8.275, 10.166], [0.401, 9.929, 5.467], [1.162, 2.936, 7.133], [10.673, 4.649, 5.505], [4.516, 9.777, 2.914], [3.177, 9.755, 9.272], [7.353, 7.874, 6.863], [1.728, 3.19, 4.008], [3.365, 0.11, 1.017], [5.583, 4.353, 4.899], [8.219, 8.307, 3.915], [0.702, 4.21, 1.627], [3.902, 4.439, 2.945], [0.255, 1.544, 2.402], [2.018, 8.519, 2.385], [1.674, 5.993, 3.501]], "O": [[0.799, 6.469, 1.04], [9.938, 2.446, 0.006], [4.62, 8.709, 7.415], [5.271, 3.669, 0.776], [3.093, 6.991, 8.746], [7.452, 2.166, 0.954], [2.766, 2.629, 1.522], [2.699, 5.016, 10.323], [6.852, 3.023, 6.614], [8.148, 10.226, 5.41], [5.523, 6.26, 6.566], [10.043, 10.192, 3.275], [9.065, 0.127, 0.734], [3.386, 7.272, 0.596], [5.664, 8.8, 9.921], [5.665, 1.584, 5.008], [10.494, 7.188, 5.713], [2.92, 4.949, 5.641], [2.249, 0.555, 6.969], [6.24, 10.661, 0.78], [7.746, 7.173, 10.294], [7.577, 3.011, 3.788]], "Si": [[2.75, 10.087, 2.5], [8.571, 10.046, 3.813], [0.96, 8.374, 5.78], [0.434, 0.423, 4.112], [6.655, 3.223, 0.037], [7.21, 4.492, 4.376], [5.086, 5.463, 3.592], [2.195, 8.439, 8.886], [0.638, 3.149, 5.323], [2.593, 4.64, 4.105], [7.86, 6.965, 2.885], [7.508, 8.733, 5.41], [4.914, 0.25, 1.704], [2.584, 2.068, 7.624], [9.764, 5.904, 4.927], [7.427, 3.452, 8.049], [5.372, 2.987, 5.908], [7.169, 5.712, 9.722], [10.228, 1.978, 7.205], [5.366, 8.332, 3.218], [9.534, 3.664, 9.75], [4.254, 3.123, 1.942], [6.249, 7.666, 0.189], [0.358, 5.667, 2.478], [5.568, 7.857, 6.476], [6.535, 1.741, 3.601], [10.523, 1.159, 0.817], [1.357, 2.798, 2.378], [7.208, 6.138, 6.738], [0.81, 10.409, 7.013], [1.113, 4.939, 0.124], [7.619, 0.625, 1.325], [1.847, 7.803, 0.863], [3.784, 6.256, 10.108], [4.822, 9.668, 8.797], [4.89, 1.806, 8.553], [2.608, 7.42, 3.673], [2.557, 0.4, 10.223]]}}, "structure_relaxed_by_dft": {"cubic_cell_side_angstrom": 10.703, "positions_angstrom": {"La": [[3.899, 10.467, 5.403], [1.377, 5.441, 7.292], [9.907, 9.468, 9.521]], "N": [[6.781, 5.623, 3.126], [8.118, 5.522, 5.428], [7.518, 0.434, 3.024], [7.427, 5.225, 8.119], [6.178, 2.856, 9.149], [9.066, 2.956, 8.156], [9.532, 6.13, 3.134], [5.514, 6.165, 10.223], [4.316, 6.982, 3.423], [2.518, 8.087, 5.172], [0.89, 0.301, 10.553], [5.513, 0.324, 8.243], [5.791, 8.628, 4.956], [10.411, 1.719, 5.346], [2.16, 0.252, 3.784], [4.162, 2.542, 7.027], [3.188, 1.774, 9.222], [5.18, 1.769, 2.504], [10.349, 0.453, 7.921], [6.58, 7.923, 1.903], [1.142, 8.709, 7.52], [0.089, 4.777, 9.53], [7.954, 4.353, 10.443], [1.088, 8.254, 10.128], [0.407, 9.915, 5.448], [1.147, 2.927, 7.111], [10.652, 4.64, 5.503], [4.51, 9.763, 2.913], [3.162, 9.748, 9.259], [7.335, 7.862, 6.866], [1.713, 3.184, 4.007], [3.37, 0.113, 1.013], [5.581, 4.341, 4.876], [8.199, 8.299, 3.92], [0.701, 4.205, 1.624], [3.887, 4.426, 2.955], [0.235, 1.536, 2.403], [2.007, 8.513, 2.368], [1.672, 5.989, 3.495]], "O": [[0.798, 6.463, 1.035], [9.95, 2.438, 10.692], [4.609, 8.709, 7.405], [5.265, 3.678, 0.791], [3.089, 6.978, 8.726], [7.449, 2.165, 0.946], [2.753, 2.617, 1.52], [2.699, 5.005, 10.307], [6.834, 3.021, 6.615], [8.139, 10.223, 5.421], [5.51, 6.233, 6.578], [10.036, 10.152, 3.266], [9.052, 0.117, 0.719], [3.371, 7.273, 0.577], [5.628, 8.785, 9.921], [5.667, 1.572, 4.999], [10.502, 7.173, 5.698], [2.916, 4.935, 5.647], [2.236, 0.552, 6.969], [6.234, 10.644, 0.786], [7.746, 7.185, 10.276], [7.59, 3.006, 3.791]], "Si": [[2.745, 10.077, 2.491], [8.564, 10.028, 3.818], [0.979, 8.366, 5.755], [0.434, 0.421, 4.099], [6.651, 3.237, 0.047], [7.21, 4.491, 4.369], [5.084, 5.45, 3.569], [2.185, 8.429, 8.869], [0.622, 3.139, 5.316], [2.579, 4.633, 4.108], [7.851, 6.957, 2.878], [7.497, 8.725, 5.419], [4.908, 0.251, 1.708], [2.571, 2.075, 7.613], [9.753, 5.893, 4.92], [7.419, 3.446, 8.045], [5.365, 2.984, 5.892], [7.169, 5.711, 9.718], [10.199, 1.96, 7.196], [5.363, 8.324, 3.229], [9.529, 3.665, 9.736], [4.241, 3.118, 1.947], [6.239, 7.661, 0.199], [0.358, 5.66, 2.474], [5.548, 7.836, 6.472], [6.54, 1.744, 3.594], [10.509, 1.142, 0.81], [1.342, 2.787, 2.378], [7.204, 6.128, 6.739], [0.8, 10.382, 7.0], [1.112, 4.931, 0.12], [7.615, 0.626, 1.321], [1.829, 7.805, 0.844], [3.786, 6.245, 10.091], [4.807, 9.663, 8.793], [4.882, 1.816, 8.549], [2.61, 7.413, 3.649], [2.552, 0.405, 10.215]]}}, "run_times": ["melt and quench on the learned potential PET-MAD-S 1.6 (with VASP's single points, to correct its pressure), 6 runs (97 to 102 atoms): 6,657 to 8,002 s each on 4 vCPUs (AMD EPYC).", "r²SCAN+rVV10 relaxation in VASP, 6 runs (97 to 102 atoms): 304 to 510 s each on 16 vCPUs (AMD EPYC, Intel Xeon).", "r²SCAN response to a field in VASP, 4 runs (97 to 102 atoms): 1,018 to 2,304 s each on 16 vCPUs (AMD EPYC).", "r²SCAN+rVV10 force constants in VASP, 4 runs (97 to 102 atoms): 470 to 666 s each on 16 vCPUs (AMD EPYC, Intel Xeon).", "r²SCAN+rVV10 elastic constants in VASP, 6 runs (97 to 102 atoms): 577 to 1,621 s each on 16 vCPUs (AMD EPYC, Intel Xeon).", "HSE06 levels in VASP, 4 runs (97 to 102 atoms): 163 to 215 s each on 16 vCPUs (AMD EPYC).", "r²SCAN optical spectrum in VASP, 4 runs (97 to 102 atoms): 380 to 627 s each on 16 vCPUs (AMD EPYC, Intel Xeon)."]}